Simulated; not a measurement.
{"formula": "AuSe", "space_group": "C2/c", "property": "plasma frequency and Fermi velocity", "method": {"name": "r²SCAN", "program": "The DFT code and BoltzTraP2 26.3.1", "known_error": "In our tests on 28 metals, its plasma frequencies missed the measured ones by 13% in the median and were mostly too high, most of all in the magnets Fe and FeSn, at 1.7 and 2.6 times the measured."}, "notes": ["BoltzTraP2 interpolated the bands from 1643 irreducible k-points. The sums over the Fermi surface are at 300 K, without spin–orbit coupling. The plasma frequency is Drude's, unscreened. All electrons are taken to have one mean free path λ, which isn't calculated. Correlations that make electrons heavier are left out."], "caution": "Some of these results are doubtful; see the notes after them.", "structure": {"cell": {"a": 6.171, "b": 4.764, "c": 6.597, "beta": 109.6}, "sites": [["Au", "4c", 0.25, 0.25, 0], ["Se", "4e", 0, 0.1017, 0.25]], "relaxed_in": "r²SCAN", "starting_structure": "a calculated one from the Alexandria database"}, "values": {"plasma_frequency_eV": 4.8, "rms_fermi_velocity_1e5_m_per_s": 8.95, "resistivity_times_mean_free_path_1e-16_ohm_m2": 20.0, "lowest_plasma_frequency_eV": 2.01, "highest_plasma_frequency_eV": 7.74, "resistivity_times_mean_free_path_along_best_axis_1e-16_ohm_m2": 7.98, "resistivity_times_mean_free_path_along_worst_axis_1e-16_ohm_m2": 92.6}, "ground_state": {"method": "r²SCAN", "program": "dft", "energy_above_hull_meV_per_atom": 33, "magnetic_order": "none"}, "notes_on_the_results": {"notes": ["The plasma frequency is 7.74 eV at 2° from [10−1], 2.29 at 6° from [101] and 2.01 along b, with a root mean square of 4.80. On their own k-mesh, these sums have 0.25 states per eV and atom at the Fermi level.", "The resistivity times λ is 7.98 × 10⁻¹⁶ Ω m² along [10−1], 73.3 at 5° from [101] and 92.6 along b, with a harmonic mean of 20.0.", "Its free electrons move almost only along one direction. Such a metal often opens a gap by a Peierls distortion, which needs a larger cell or less symmetry than the relaxation allows.", "The remaining notes are on the crystal's structure and ground state.", "The crystal lies 33 meV per atom above another structure of this formula, a measured one (COD 1510294) in space group C2/m."]}, "run_times": {"this_property": ["r²SCAN single point with band energies, 3 runs (4 atoms, 480 k-points): from 16 s (bands at 243 k-points) to 34 s (bands at 320 k-points) on 4 vCPUs (Intel Xeon), summing to 79 s.", "r²SCAN single point with band energies, 2 runs (4 atoms, 480 k-points): 9 s (bands at 644 k-points) and 18 s (bands at 1,643 k-points) on 16 vCPUs (Intel Xeon).", "BoltzTraP2, band interpolation and Boltzmann transport, 3 runs (4 atoms, 2 bands): from 6 s (243 irreducible k-points) to 16 s (1,643 irreducible k-points) on 4 vCPUs (AMD EPYC), summing to 29 s.", "Together these used 14 vCPU-minutes."]}}